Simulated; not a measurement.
{"film": "amorphous In–Ga oxide (In:Ga = 1:5)", "defect": "one added H", "method": "Plane-wave PAW DFT in VASP 6.6.1, with the potentials In_d, Ga_d_GW, Zn, O and H, at 450 eV, in a periodic amorphous cell of about 72 metal atoms, made self-consistent at the one k-point (¼, ¼, ¼). Each run begins with a rough one in PBEsol, which in a charged cell gives a BRMIX warning, as it starts from neutral atoms. Every run is a single point at a structure that r²SCAN relaxed in our DFT code, in a cell that a learned potential had quenched. A defect's structure is a minimum from a search about one site. It needn't be the lowest there, nor its charge the stable one. The cell has one defect for about 100 O, and a uniform background cancels any charge. Its O are matched to the perfect film's by the least movement, which also names any vacant site, and a distance from the defect is from the nearest of that site and its H. r²SCAN and LAK are meta-GGAs, and HSE06 is a screened hybrid. A shift is a core electron's binding energy, as XPS sees it, less its element's mean in the perfect cell. An initial-state shift has no hole, and is that of the depth of r²SCAN's 1s level, for the metals too. A shift with the hole comes from the cost in total energy of taking an electron from one atom's O 1s, In 3d, Ga 2p or Zn 2p shell and out of the cell, while the valence electrons relax, without spin, and the atoms and the other core electrons are held. That cost less the 1s level's depth is set against its mean over eight O, or two atoms of that metal, drawn at random from the perfect cell, and the difference is added to the initial-state shift. A defect's cell is aligned with the perfect one on the levels of the half of the atoms that lie furthest from the defect. The atoms described are any hydroxyl's O, the nearest metal to any H on metal and, where electrons are trapped, the nearby metal or pair of metals whose spheres gain most s electrons in r²SCAN. Beside an H, those must also match the metals that hold the electrons in our DFT code. If that leaves no O or no metal, the most changed one is added, which is that within 4 Å whose 1s level the defect moves most, up or down. In, Ga and Zn count as bonded to O within 2.65, 2.35 and 2.5 Å, and to H within 2.45, 2.2 and 2.25, and H to O within 1.3.", "film's_making": "The film is modelled by 8 cubic, periodic and stoichiometric cells of 180 atoms, with no surface and no hydrogen of their own. A learned potential cooled each from a melt, at 10 K/ps from 1,900 to 700 K, at no pressure. r²SCAN relaxed the cells to zero pressure, though a cube keeps a shear stress of about 1 GPa, and aged them: it put a vacancy (neutral, and +2) or a proton at each O, or a hydride beside each metal atom, relaxed, undid that and relaxed again, and kept any form that was over 0.04 eV lower with no O–O or metal–metal bond. A wider search can still find lower ones. A sputtered or ALD film isn't made so, and its structure may differ.", "known_errors": "An initial-state shift can have the wrong sign beside a defect: in our first 450 or so defects, r²SCAN's hole added 0.4 to 1.0 eV at a hydroxyl, and took 0.3 to 1.0 eV from a metal with trapped electrons, 0.2 ± 0.1 from a hydride's metal and 0.1 ± 0.2 from an O beside a vacancy. Beside a charged defect that was alone, with no free carriers, the shifts would be roughly 0.2 eV higher for each positive charge and lower for each negative one, which can be 100% of them, and that isn't added. The few drawn atoms leave the zero of the shifts with a hole unsure by about 0.04 eV, or 8% of a shift of 0.5 eV. In five defects' cells, a cutoff of 600 eV or four k-points moved r²SCAN's shifts by at most 0.01 eV, or 2% of their mean size. Between gases, such shifts were within about 5% of those of PySCF with all electrons, though each metal had only two or three gases. No larger cell was tried, and no second code has repeated a film.", "lab_check": "Against hydroxyls' measured O 1s shifts in eight crystalline hydroxides and oxyhydroxides, r²SCAN's were 14% (0.16 eV) off on average, mostly too small, which passes our bar of 25%. LAK's and HSE06's were 12% off. In amorphous InGaZnO₄, ZnGa₂O₄ and ZnAl₂O₄, seven separations of O 1s from a metal's line, less the same in that metal's own oxide, were 92% (0.23 eV) off in r²SCAN, which misses that bar, though the sources themselves scatter by 0.1 to 0.3 eV. The shifts of metal–metal bonds in GaSe and InSe had the right sign and were 33% too small, but are too few for a test. No shift at a vacancy or a hydride was checked.", "series": "XPS shifts: added H atoms in amorphous In–Ga oxide (In:Ga = 1:5)", "cell": {"name": "cell 2, site 125", "atoms_with_no_defect": "In12 Ga60 O108", "side_Å": 12.98, "film's_density_g/cm³": 5.5}, "charge": "+1", "hydrogen_is": "a hydroxyl", "atoms_within_4_Å_of_the_defect_or_described_below,_by_their_numbers_in_this_cell,_xyz_in_Å": "H 180: 0.00 0.00 0.00; O 112: -0.11 -0.75 0.61; O 144: -1.23 0.77 -1.37; Ga 35: 1.50 -1.33 1.37; Ga 29: -1.73 -0.97 -1.70; O 125: 2.55 -0.63 0.10; In 1: -2.00 -1.09 1.54; Ga 68: -2.23 1.85 -0.18; O 118: -1.70 2.25 1.58; O 153: -3.15 0.41 0.67; O 170: -0.46 -1.90 -2.63; O 122: -2.60 -1.98 -0.46; O 127: 2.14 1.41 2.17; Ga 64: 0.91 -2.95 -1.94; O 135: -0.74 -1.97 3.01; O 97: -1.07 3.61 -0.47; Ga 48: 3.69 0.64 0.83; O 126: 2.41 -1.94 -2.29; O 96: 1.89 -1.13 3.16; O 163: 1.58 -3.13 1.69", "atoms": [{"line": "O 1s of atom 112", "is": "a hydroxyl's O", "neighbours_(and_how_many_O_each_metal_has)": "Ga at 1.88 Å (4 O), In at 2.14 Å (6 O); H at 0.973 Å", "from_the_defect_Å": 0.97, "in_the_perfect_film": "Ga at 1.84 Å (4 O), Ga at 1.89 Å (4 O), In at 2.10 Å (6 O)", "moved_from_there_Å": 0.29, "initial-state_shift_in_r²SCAN_eV": 0.96, "of_which_the_change_from_the_perfect_film_eV": 1.01, "shift_with_the_hole_eV": {"r²SCAN": 1.59, "LAK": 1.73, "HSE06": 1.62}}, {"line": "Ga 2p of atom 29", "is": "the most changed metal within 4 Å", "neighbours": "O at 1.82, 1.83, 1.85 and 1.92 Å; nearest metal Ga at 2.80 Å", "from_the_defect_Å": 2.62, "in_the_perfect_film": "O at 1.81, 1.82, 1.88 and 1.89 Å; nearest metal In at 2.92 Å", "moved_from_there_Å": 0.76, "initial-state_shift_in_r²SCAN_eV": 0.17, "of_which_the_change_from_the_perfect_film_eV": 0.28, "shift_with_the_hole_eV": {"r²SCAN": 0.19, "LAK": 0.16, "HSE06": 0.18}}], "other_atoms_within_4_Å": {"columns": "the atom (and its neighbours), its distance from the defect in Å, its initial-state shift in r²SCAN, and the change in that from the perfect film, in eV", "rows": ["O 144 (Ga3) 1.99 -0.13 0.10", "Ga 35 (4 O) 2.43 -0.08 0.18", "O 125 (Ga3) 2.63 -0.08 0.11", "In 1 (6 O) 2.75 0.03 0.16", "Ga 68 (5 O) 2.91 -0.04 0.04", "O 118 (Ga3) 3.24 0.15 0.04", "O 153 (In2Ga) 3.25 -0.21 0.08", "O 170 (Ga3) 3.27 0.45 0.12", "O 122 (InGa2, was In2Ga2) 3.30 0.28 0.25", "O 127 (Ga3) 3.36 -0.17 0.05", "Ga 64 (4 O) 3.65 0.44 0.09", "O 135 (InGa3) 3.67 -0.28 0.08", "O 97 (Ga3) 3.80 0.07 -0.02", "Ga 48 (5 O) 3.84 -0.34 0.03", "O 126 (Ga3) 3.85 0.83 0.07", "O 96 (Ga3) 3.85 -0.22 0.09", "O 163 (InGa3) 3.89 -0.24 0.11"]}, "initial-state_shifts_in_r²SCAN_of_the_cell's_107_O_other_than_a_hydroxyl's": {"mean_change_from_the_perfect_film_of_the_12_within_4_Å_eV": 0.09, "greatest_eV": {"here": 1.16, "at_the_same_sites_in_the_perfect_film": 1.13}, "number_over_+0.8_eV": {"here": 3, "at_the_same_sites_in_the_perfect_film": 2}}, "rough_addition_to_the_shifts_beside_the_defect_if_it_were_alone,_with_no_background_or_free_carriers,_as_a_point_charge_in_the_film's_calculated_static_permittivity_eV": 0.22, "mean_seconds_for_one_hole_on_16_vCPUs,_with_the_last_two_starting_from_r²SCAN's_orbitals": {"the start in PBEsol": 267, "r²SCAN": 476, "LAK": 560, "HSE06": 3299}, "run_times": ["r²SCAN ground state, with core levels and field gradients, in VASP, 2 runs (180 to 181 atoms): 622 to 691 s each on 16 vCPUs (Intel Xeon).", "single points with a core hole in r²SCAN, then LAK, then HSE06, in VASP, 2 runs (181 atoms): 4,050 to 5,158 s each on 16 vCPUs (AMD EPYC, Intel Xeon).", "LAK ground state, with core levels and field gradients, in VASP (181 atoms): 1,096 s on 16 vCPUs (AMD EPYC).", "HSE06 ground state, with core levels and field gradients, in VASP (181 atoms): 2,383 s on 16 vCPUs (AMD EPYC)."]}